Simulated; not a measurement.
{"material": "amorphous Ti₀.₈Al₀.₂O₁.₉ on 3C-SiC", "family": "amorphous insulators on silicon, germanium and other cubic channels", "design": {"channel": "3C-SiC", "host": "Ti", "guest": "Al", "share": 0.2, "nitrogen": 0}, "what": "one periodic stack of amorphous Ti₀.₈Al₀.₂O₁.₉ and 3C-SiC(001), with two interfaces", "formula": "Al6Ti24C60O77Si70", "method": "A stack is periodic, with two abrupt interfaces on 3C-SiC(001), and has no native oxide, interlayer, hydrogen or fixed charge. Both of the channel's faces end in Si. The insulator has just enough extra anions to take the electrons of the faces' cut bonds. The insulator was melted and quenched between the faces by the learned potential PET-MAD, with every mass set to 25 u, under restraints that keep the channel whole, its back bonds free of anions, the anions apart and the film unpolarised. Then r²SCAN relaxed it for up to about eight steps at one k-point, with the channel's inner planes held, and lined up the two sides by the potentials at their atoms. The insulator's edges are medians over 6 cells of the glass alone, which PET-MAD quenched and r²SCAN relaxed. They are from PBE0 with 1/ε∞ of exact exchange, in one snapshot of PET-MAD's zero-point and 300 K vibrations. The channel's edges are HSE06's at r²SCAN's lattice, with the valence edge raised as spin–orbit coupling raises r²SCAN's. The code is our DFT code, but for the channel's lattice and spin–orbit shift and the glass's ε∞, which are VASP's.", "check_against_measurements": {"summary": "This method failed its check, against internal photoemission from one group on 12 channels and photoemission from seven groups on silicon. Between channels, a change in the insulator's conduction edge over the channel's valence edge was 0.68 eV off (root mean square), where 0.5 was allowed and predicting no change gives 0.70. A change of insulator was 0.69 eV off for electrons, against 0.64, and 0.87 for holes, against 0.92. Without silica, both were about twice as far off as predicting no change. Against internal photoemission, the conduction edges of insulators other than silica lay 0.5 eV too low on silicon, on average, and 0.5 eV too high on germanium. Barriers for holes were 0.7 eV too high on average, and Al₂O₃'s and HfO₂'s on silicon 0.9 to 2.3 eV too high. Nine of the alloy channels weren't compared, SiGe among them. The channel's gap, which the barrier for electrons subtracts, is unchecked, as are the density, the permittivity and the bonds.", "properties": {}}, "caveats": ["The potential feels no long-range field, and it sets where the ions near the interface end up, and so the interface's dipole. Melting eight pairs again in r²SCAN moved their mean barriers by up to 0.7 eV, and the standard errors leave that out.", "A stack has a gap if r²SCAN gives it over 0.3 eV at its one k-point. The others are averaged in, and the mean is unsound if they are the majority.", "By our own rule, a cell is partly crystallised if its cations' strongest Bragg peak is over half a perfect crystal's. Glassy ones have 0.15 to 0.4 of it, and some lie between.", "The hybrid's gaps of these glasses can miss those of real films by about 2 eV either way. Silica's is 9.9 eV against a measured 8.9 (Afanas'ev and Stesmans, 2000)."], "this_stack": {"electron_barrier_ev": 0.971, "hole_barrier_ev": 1.529, "r2scan_gap_at_one_k_point_ev": 1.459}, "mean_of_all_stacks": {"electron_barrier_ev": 0.821, "hole_barrier_ev": 1.677, "percent_with_a_gap": 100.0}, "partly_crystallised": false, "strongest_bragg_peak_of_the_cations": 0.4, "mean_atom_of_the_channel_faces": {"bonds_to_insulator_anions": 2.0, "bonds_to_insulator_cations": 0.0, "bonds_along_the_face": 0.0, "share_with_under_four_bonds": 0.0}, "largest_force_left_ev_angstrom": 0.145, "quench_ps": 13.8, "structure_from_learned_potential": {"lattice_angstrom": [[8.708, 4.354, 0.0], [-4.354, 8.708, 0.0], [0.0, 0.0, 32.974]], "sites_fractional": [["Si", 0.9907, 0.9975, 0.3914], ["Si", 0.2697, 0.101, 0.3975], ["Si", 0.1723, 0.398, 0.3962], ["Si", 0.525, 0.4998, 0.4028], ["Si", 0.4309, 0.8076, 0.4], ["Si", 0.7145, 0.9028, 0.3911], ["Si", 0.6241, 0.1919, 0.4024], ["Si", 0.8962, 0.2997, 0.3895], ["Si", 0.801, 0.5993, 0.3885], ["Si", 0.0733, 0.7016, 0.3982], ["C", 0.2412, 0.2537, 0.3634], ["C", 0.3505, 0.9517, 0.3673], ["C", 0.4515, 0.647, 0.3676], ["C", 0.5487, 0.3438, 0.3683], ["C", 0.6539, 0.0535, 0.3624], ["C", 0.7542, 0.7517, 0.3589], ["C", 0.8498, 0.4489, 0.3584], ["C", 0.947, 0.1482, 0.3596], ["C", 0.048, 0.8469, 0.3617], ["C", 0.1458, 0.5554, 0.3649], ["Si", 0.0985, 0.2002, 0.3286], ["Si", 0.2027, 0.8978, 0.3311], ["Si", 0.3012, 0.6005, 0.3325], ["Si", 0.3993, 0.3, 0.3326], ["Si", 0.4998, 0.003, 0.3313], ["Si", 0.5983, 0.6992, 0.33], ["Si", 0.6944, 0.3966, 0.33], ["Si", 0.7976, 0.1003, 0.3283], ["Si", 0.9021, 0.8, 0.3277], ["Si", 0.0011, 0.5017, 0.3286], ["C", 0.15, 0.05, 0.2971], ["C", 0.45, 0.15, 0.2971], ["C", 0.35, 0.45, 0.2971], ["C", 0.65, 0.55, 0.2971], ["C", 0.55, 0.85, 0.2971], ["C", 0.85, 0.95, 0.2971], ["C", 0.75, 0.25, 0.2971], ["C", 0.05, 0.35, 0.2971], ["C", 0.95, 0.65, 0.2971], ["C", 0.25, 0.75, 0.2971], ["Si", 0.0, 0.0, 0.2641], ["Si", 0.3, 0.1, 0.2641], ["Si", 0.2, 0.4, 0.2641], ["Si", 0.5, 0.5, 0.2641], ["Si", 0.4, 0.8, 0.2641], ["Si", 0.7, 0.9, 0.2641], ["Si", 0.6, 0.2, 0.2641], ["Si", 0.9, 0.3, 0.2641], ["Si", 0.8, 0.6, 0.2641], ["Si", 0.1, 0.7, 0.2641], ["C", 0.25, 0.25, 0.2311], ["C", 0.35, 0.95, 0.2311], ["C", 0.45, 0.65, 0.2311], ["C", 0.55, 0.35, 0.2311], ["C", 0.65, 0.05, 0.2311], ["C", 0.75, 0.75, 0.2311], ["C", 0.85, 0.45, 0.2311], ["C", 0.95, 0.15, 0.2311], ["C", 0.05, 0.85, 0.2311], ["C", 0.15, 0.55, 0.2311], ["Si", 0.1, 0.2, 0.1981], ["Si", 0.2, 0.9, 0.1981], ["Si", 0.3, 0.6, 0.1981], ["Si", 0.4, 0.3, 0.1981], ["Si", 0.5, 1.0, 0.1981], ["Si", 0.6, 0.7, 0.1981], ["Si", 0.7, 0.4, 0.1981], ["Si", 0.8, 0.1, 0.1981], ["Si", 0.9, 0.8, 0.1981], ["Si", 1.0, 0.5, 0.1981], ["C", 0.15, 0.05, 0.1651], ["C", 0.45, 0.15, 0.1651], ["C", 0.35, 0.45, 0.1651], ["C", 0.65, 0.55, 0.1651], ["C", 0.55, 0.85, 0.1651], ["C", 0.85, 0.95, 0.1651], ["C", 0.75, 0.25, 0.1651], ["C", 0.05, 0.35, 0.1651], ["C", 0.95, 0.65, 0.1651], ["C", 0.25, 0.75, 0.1651], ["Si", 0.0, 0.0, 0.132], ["Si", 0.3, 0.1, 0.132], ["Si", 0.2, 0.4, 0.132], ["Si", 0.5, 0.5, 0.132], ["Si", 0.4, 0.8, 0.132], ["Si", 0.7, 0.9, 0.132], ["Si", 0.6, 0.2, 0.132], ["Si", 0.9, 0.3, 0.132], ["Si", 0.8, 0.6, 0.132], ["Si", 0.1, 0.7, 0.132], ["C", 0.25, 0.25, 0.099], ["C", 0.35, 0.95, 0.099], ["C", 0.45, 0.65, 0.099], ["C", 0.55, 0.35, 0.099], ["C", 0.65, 0.05, 0.099], ["C", 0.75, 0.75, 0.099], ["C", 0.85, 0.45, 0.099], ["C", 0.95, 0.15, 0.099], ["C", 0.05, 0.85, 0.099], ["C", 0.15, 0.55, 0.099], ["Si", 0.1027, 0.2051, 0.0645], ["Si", 0.1991, 0.9062, 0.0667], ["Si", 0.297, 0.6012, 0.0662], ["Si", 0.3994, 0.2998, 0.0626], ["Si", 0.502, 0.0006, 0.066], ["Si", 0.6007, 0.6955, 0.0665], ["Si", 0.6957, 0.3954, 0.0639], ["Si", 0.799, 0.0992, 0.0654], ["Si", 0.9, 0.801, 0.0668], ["Si", 0.9991, 0.5027, 0.0661], ["C", 0.1543, 0.0563, 0.0307], ["C", 0.4548, 0.1449, 0.029], ["C", 0.3411, 0.4552, 0.0295], ["C", 0.6447, 0.5448, 0.0303], ["C", 0.5547, 0.8471, 0.0355], ["C", 0.8535, 0.9491, 0.0333], ["C", 0.7454, 0.2436, 0.0292], ["C", 0.0487, 0.3573, 0.0312], ["C", 0.9472, 0.6534, 0.0336], ["C", 0.2466, 0.756, 0.0356], ["Si", 0.9999, 0.0081, 0.0003], ["Si", 0.3117, 0.0785, 0.9954], ["Si", 0.1805, 0.4366, 0.9948], ["Si", 0.4828, 0.5251, 0.9964], ["Si", 0.4005, 0.8025, 0.0054], ["Si", 0.707, 0.8806, 0.0021], ["Si", 0.6085, 0.1633, 0.9917], ["Si", 0.898, 0.3014, 0.0003], ["Si", 0.8013, 0.5945, 0.0003], ["Si", 0.0941, 0.7224, 0.0025], ["O", 0.6143, 0.0588, 0.64], ["O", 0.06, 0.2199, 0.6374], ["Ti", 0.9589, 0.3285, 0.6011], ["O", 0.0902, 0.9373, 0.6728], ["Ti", 0.9724, 0.8781, 0.6254], ["O", 0.4005, 0.0094, 0.5043], ["O", 0.8389, 0.9956, 0.8305], ["O", 0.6227, 0.8855, 0.5022], ["O", 0.341, 0.1712, 0.4348], ["O", 0.0939, 0.0249, 0.7886], ["O", 0.6184, 0.6131, 0.6251], ["Ti", 0.1364, 0.5718, 0.6288], ["O", 0.6479, 0.0915, 0.5559], ["O", 0.8615, 0.2787, 0.8941], ["Ti", 0.7901, 0.572, 0.6388], ["O", 0.1028, 0.7167, 0.5942], ["O", 0.6739, 0.5607, 0.4163], ["O", 0.3834, 0.8529, 0.6855], ["O", 0.4738, 0.257, 0.5047], ["Ti", 0.13, 0.41, 0.4851], ["O", 0.9536, 0.1572, 0.9752], ["O", 0.7541, 0.7394, 0.9768], ["Ti", 0.8594, 0.524, 0.5253], ["O", 0.9396, 0.3508, 0.5028], ["O", 0.1185, 0.7691, 0.4417], ["O", 0.5871, 0.1167, 0.4441], ["Ti", 0.0901, 0.2102, 0.7797], ["O", 0.8468, 0.4988, 0.5811], ["O", 0.1235, 0.0449, 0.4171], ["Ti", 0.9039, 0.1601, 0.8537], ["O", 0.4746, 0.6468, 0.5142], ["Al", 0.4965, 0.4857, 0.6194], ["Ti", 0.802, 0.9007, 0.5239], ["Ti", 0.0676, 0.7699, 0.4946], ["O", 0.9354, 0.2565, 0.8067], ["O", 0.095, 0.4223, 0.8733], ["Ti", 0.9475, 0.0764, 0.6973], ["O", 0.8303, 0.9104, 0.5791], ["Ti", 0.507, 0.4606, 0.5042], ["Ti", 0.9388, 0.9219, 0.7902], ["O", 0.1404, 0.5902, 0.9763], ["Ti", 0.4024, 0.2991, 0.9283], ["O", 0.3644, 0.3479, 0.8773], ["O", 0.9644, 0.7421, 0.7993], ["Al", 0.7572, 0.0767, 0.5991], ["O", 0.8843, 0.9703, 0.7355], ["O", 0.0481, 0.5745, 0.5008], ["O", 0.3388, 0.0953, 0.6526], ["Ti", 0.2984, 0.3842, 0.5692], ["Al", 0.2417, 0.413, 0.8416], ["O", 0.696, 0.4786, 0.506], ["O", 0.3057, 0.1549, 0.9526], ["Ti", 0.4329, 0.8136, 0.4963], ["O", 0.571, 0.2245, 0.9478], ["O", 0.4766, 0.4621, 0.4484], ["O", 0.8049, 0.2241, 0.6992], ["O", 0.2362, 0.7961, 0.5222], ["O", 0.7998, 0.0884, 0.4952], ["O", 0.116, 0.9697, 0.5906], ["Ti", 0.4485, 0.9483, 0.6444], ["O", 0.6642, 0.0121, 0.9751], ["O", 0.0073, 0.4973, 0.7417], ["O", 0.5263, 0.3542, 0.6547], ["O", 0.0469, 0.8629, 0.9768], ["O", 0.9829, 0.4612, 0.6498], ["O", 0.8622, 0.7241, 0.5129], ["Ti", 0.963, 0.1582, 0.5123], ["O", 0.8536, 0.9469, 0.4165], ["O", 0.3809, 0.8718, 0.5984], ["O", 0.4857, 0.4259, 0.5682], ["O", 0.9312, 0.1745, 0.5658], ["Al", 0.2112, 0.8157, 0.6981], ["O", 0.997, 0.9442, 0.5073], ["O", 0.7676, 0.2644, 0.6175], ["O", 0.0278, 0.3398, 0.4172], ["Al", 0.2262, 0.8338, 0.5747], ["O", 0.8715, 0.0254, 0.6436], ["Ti", 0.9284, 0.3956, 0.7045], ["O", 0.1034, 0.4218, 0.5791], ["O", 0.2298, 0.2917, 0.8014], ["O", 0.5842, 0.8497, 0.416], ["O", 0.1793, 0.3604, 0.9512], ["O", 0.9314, 0.6358, 0.4162], ["Ti", 0.0457, 0.303, 0.9089], ["O", 0.2848, 0.44, 0.5158], ["O", 0.7682, 0.2639, 0.4175], ["O", 0.2277, 0.4542, 0.4392], ["Ti", 0.1971, 0.1139, 0.619], ["O", 0.3707, 0.7808, 0.4451], ["O", 0.0466, 0.2239, 0.7215], ["Ti", 0.5905, 0.0952, 0.5037], ["O", 0.7683, 0.485, 0.688], ["O", 0.2791, 0.2033, 0.577], ["Al", 0.3268, 0.1631, 0.4871], ["O", 0.4672, 0.4505, 0.9535], ["O", 0.3131, 0.504, 0.6178], ["Ti", 0.6599, 0.2353, 0.6615], ["O", 0.1517, 0.2084, 0.4952], ["O", 0.175, 0.7644, 0.7466], ["O", 0.8535, 0.4486, 0.976], ["O", 0.3538, 0.928, 0.9774], ["O", 0.2197, 0.5629, 0.8114], ["O", 0.0709, 0.1483, 0.8773], ["Ti", 0.0994, 0.6333, 0.7771], ["O", 0.1756, 0.6633, 0.6714], ["O", 0.4489, 0.6769, 0.9778], ["O", 0.8815, 0.7305, 0.6448]]}, "structure_after_r2scan": {"lattice_angstrom": [[8.708, 4.354, 0.0], [-4.354, 8.708, 0.0], [0.0, 0.0, 32.974]], "sites_fractional": [["Si", 0.9946, 0.9991, 0.3922], ["Si", 0.2763, 0.0958, 0.3968], ["Si", 0.1765, 0.3957, 0.3956], ["Si", 0.5297, 0.4963, 0.4031], ["Si", 0.4278, 0.8025, 0.3983], ["Si", 0.7167, 0.9026, 0.3929], ["Si", 0.6292, 0.1925, 0.4027], ["Si", 0.9005, 0.3027, 0.3902], ["Si", 0.8037, 0.6011, 0.3895], ["Si", 0.0758, 0.7017, 0.3986], ["C", 0.2443, 0.2505, 0.3639], ["C", 0.3509, 0.9472, 0.3663], ["C", 0.4541, 0.644, 0.3674], ["C", 0.5512, 0.3423, 0.3687], ["C", 0.6538, 0.0515, 0.3637], ["C", 0.754, 0.7531, 0.3601], ["C", 0.8515, 0.4509, 0.3591], ["C", 0.9485, 0.1494, 0.3604], ["C", 0.049, 0.8476, 0.3624], ["C", 0.148, 0.5547, 0.3655], ["Si", 0.0995, 0.2, 0.3289], ["Si", 0.2019, 0.8971, 0.3307], ["Si", 0.3018, 0.6, 0.3322], ["Si", 0.4005, 0.2995, 0.3325], ["Si", 0.5006, 0.0019, 0.3312], ["Si", 0.6001, 0.6991, 0.33], ["Si", 0.697, 0.3973, 0.3302], ["Si", 0.7987, 0.1004, 0.3288], ["Si", 0.9022, 0.8005, 0.3282], ["Si", 0.002, 0.5023, 0.3288], ["C", 0.15, 0.05, 0.2971], ["C", 0.45, 0.15, 0.2971], ["C", 0.35, 0.45, 0.2971], ["C", 0.65, 0.55, 0.2971], ["C", 0.55, 0.85, 0.2971], ["C", 0.85, 0.95, 0.2971], ["C", 0.75, 0.25, 0.2971], ["C", 0.05, 0.35, 0.2971], ["C", 0.95, 0.65, 0.2971], ["C", 0.25, 0.75, 0.2971], ["Si", 0.0, 0.0, 0.2641], ["Si", 0.3, 0.1, 0.2641], ["Si", 0.2, 0.4, 0.2641], ["Si", 0.5, 0.5, 0.2641], ["Si", 0.4, 0.8, 0.2641], ["Si", 0.7, 0.9, 0.2641], ["Si", 0.6, 0.2, 0.2641], ["Si", 0.9, 0.3, 0.2641], ["Si", 0.8, 0.6, 0.2641], ["Si", 0.1, 0.7, 0.2641], ["C", 0.25, 0.25, 0.2311], ["C", 0.35, 0.95, 0.2311], ["C", 0.45, 0.65, 0.2311], ["C", 0.55, 0.35, 0.2311], ["C", 0.65, 0.05, 0.2311], ["C", 0.75, 0.75, 0.2311], ["C", 0.85, 0.45, 0.2311], ["C", 0.95, 0.15, 0.2311], ["C", 0.05, 0.85, 0.2311], ["C", 0.15, 0.55, 0.2311], ["Si", 0.1, 0.2, 0.1981], ["Si", 0.2, 0.9, 0.1981], ["Si", 0.3, 0.6, 0.1981], ["Si", 0.4, 0.3, 0.1981], ["Si", 0.5, 1.0, 0.1981], ["Si", 0.6, 0.7, 0.1981], ["Si", 0.7, 0.4, 0.1981], ["Si", 0.8, 0.1, 0.1981], ["Si", 0.9, 0.8, 0.1981], ["Si", 1.0, 0.5, 0.1981], ["C", 0.15, 0.05, 0.1651], ["C", 0.45, 0.15, 0.1651], ["C", 0.35, 0.45, 0.1651], ["C", 0.65, 0.55, 0.1651], ["C", 0.55, 0.85, 0.1651], ["C", 0.85, 0.95, 0.1651], ["C", 0.75, 0.25, 0.1651], ["C", 0.05, 0.35, 0.1651], ["C", 0.95, 0.65, 0.1651], ["C", 0.25, 0.75, 0.1651], ["Si", 0.0, 0.0, 0.132], ["Si", 0.3, 0.1, 0.132], ["Si", 0.2, 0.4, 0.132], ["Si", 0.5, 0.5, 0.132], ["Si", 0.4, 0.8, 0.132], ["Si", 0.7, 0.9, 0.132], ["Si", 0.6, 0.2, 0.132], ["Si", 0.9, 0.3, 0.132], ["Si", 0.8, 0.6, 0.132], ["Si", 0.1, 0.7, 0.132], ["C", 0.25, 0.25, 0.099], ["C", 0.35, 0.95, 0.099], ["C", 0.45, 0.65, 0.099], ["C", 0.55, 0.35, 0.099], ["C", 0.65, 0.05, 0.099], ["C", 0.75, 0.75, 0.099], ["C", 0.85, 0.45, 0.099], ["C", 0.95, 0.15, 0.099], ["C", 0.05, 0.85, 0.099], ["C", 0.15, 0.55, 0.099], ["Si", 0.1023, 0.205, 0.0649], ["Si", 0.2, 0.9065, 0.0662], ["Si", 0.2967, 0.6011, 0.066], ["Si", 0.3997, 0.3005, 0.063], ["Si", 0.5021, 0.0006, 0.066], ["Si", 0.5994, 0.6952, 0.0664], ["Si", 0.6966, 0.3954, 0.0643], ["Si", 0.8005, 0.0984, 0.066], ["Si", 0.9002, 0.7997, 0.067], ["Si", 0.9984, 0.5023, 0.0667], ["C", 0.1565, 0.0584, 0.0304], ["C", 0.4577, 0.1479, 0.0294], ["C", 0.3392, 0.4529, 0.0299], ["C", 0.6421, 0.5437, 0.0306], ["C", 0.5528, 0.8468, 0.0357], ["C", 0.8533, 0.9475, 0.0344], ["C", 0.7502, 0.2436, 0.0311], ["C", 0.0463, 0.3564, 0.0337], ["C", 0.947, 0.652, 0.0342], ["C", 0.247, 0.7561, 0.0354], ["Si", 0.9996, 0.0051, 0.0017], ["Si", 0.316, 0.086, 0.9951], ["Si", 0.1738, 0.4311, 0.9967], ["Si", 0.4793, 0.5228, 0.9968], ["Si", 0.3994, 0.8043, 0.0049], ["Si", 0.7067, 0.8799, 0.0034], ["Si", 0.6194, 0.1651, 0.9955], ["Si", 0.9014, 0.3008, 0.0007], ["Si", 0.7999, 0.5934, 0.0015], ["Si", 0.0944, 0.7186, 0.003], ["O", 0.6474, 0.0276, 0.6455], ["O", 0.0911, 0.2035, 0.6435], ["Ti", 0.0025, 0.3056, 0.5995], ["O", 0.1233, 0.879, 0.6795], ["Ti", 0.0176, 0.8372, 0.63], ["O", 0.4481, 0.9833, 0.502], ["O", 0.9131, 0.9153, 0.8334], ["O", 0.6918, 0.8852, 0.4917], ["O", 0.3729, 0.1441, 0.4327], ["O", 0.1612, 0.952, 0.7937], ["O", 0.6675, 0.583, 0.6288], ["Ti", 0.1948, 0.5384, 0.6319], ["O", 0.698, 0.0134, 0.5581], ["O", 0.9153, 0.2154, 0.8898], ["Ti", 0.8405, 0.5356, 0.6381], ["O", 0.1539, 0.6908, 0.6017], ["O", 0.6746, 0.5668, 0.4173], ["O", 0.4169, 0.8364, 0.6916], ["O", 0.5112, 0.2361, 0.5084], ["Ti", 0.1724, 0.4035, 0.4865], ["O", 0.9494, 0.1498, 0.9776], ["O", 0.7536, 0.739, 0.9785], ["Ti", 0.8985, 0.5143, 0.5254], ["O", 0.9885, 0.3409, 0.5081], ["O", 0.1316, 0.7637, 0.4416], ["O", 0.617, 0.1131, 0.4468], ["Ti", 0.1593, 0.1329, 0.7804], ["O", 0.8879, 0.4675, 0.5825], ["O", 0.1289, 0.0475, 0.4181], ["Ti", 0.9728, 0.0867, 0.8538], ["O", 0.5234, 0.6544, 0.5085], ["Al", 0.5482, 0.4577, 0.6177], ["Ti", 0.8383, 0.9008, 0.5291], ["Ti", 0.0937, 0.7611, 0.4959], ["O", 0.011, 0.1875, 0.8079], ["O", 0.1627, 0.3527, 0.8732], ["Ti", 0.9848, 0.0074, 0.7044], ["O", 0.8888, 0.8786, 0.5851], ["Ti", 0.5435, 0.4678, 0.5037], ["Ti", 0.0089, 0.8398, 0.7931], ["O", 0.1422, 0.5853, 0.9775], ["Ti", 0.4521, 0.2875, 0.9261], ["O", 0.4371, 0.3215, 0.8733], ["O", 0.0066, 0.6532, 0.802], ["Al", 0.7824, 0.015, 0.6071], ["O", 0.9269, 0.9031, 0.7441], ["O", 0.0782, 0.5641, 0.4987], ["O", 0.3551, 0.072, 0.6528], ["Ti", 0.3472, 0.3618, 0.5671], ["Al", 0.3007, 0.3513, 0.8386], ["O", 0.7364, 0.4708, 0.5052], ["O", 0.3237, 0.1731, 0.9524], ["Ti", 0.5106, 0.8153, 0.4812], ["O", 0.6112, 0.2373, 0.9513], ["O", 0.4974, 0.4456, 0.4498], ["O", 0.8598, 0.168, 0.7029], ["O", 0.2447, 0.7819, 0.526], ["O", 0.8336, 0.1147, 0.5038], ["O", 0.1628, 0.9419, 0.5977], ["Ti", 0.4751, 0.929, 0.6487], ["O", 0.6622, 0.0124, 0.9774], ["O", 0.0551, 0.4245, 0.7352], ["O", 0.5773, 0.3162, 0.6491], ["O", 0.0465, 0.8602, 0.9784], ["O", 0.0374, 0.4381, 0.6481], ["O", 0.9014, 0.713, 0.5211], ["Ti", 0.0172, 0.1479, 0.5127], ["O", 0.857, 0.9491, 0.4175], ["O", 0.4234, 0.8381, 0.6034], ["O", 0.534, 0.4243, 0.5648], ["O", 0.0372, 0.1543, 0.5668], ["Al", 0.2533, 0.7686, 0.7025], ["O", 0.0186, 0.9423, 0.5073], ["O", 0.8229, 0.2019, 0.614], ["O", 0.0325, 0.3432, 0.4179], ["Al", 0.2692, 0.8091, 0.5779], ["O", 0.9063, 0.9728, 0.6517], ["Ti", 0.0018, 0.3126, 0.6969], ["O", 0.1572, 0.3978, 0.5799], ["O", 0.2991, 0.2185, 0.8018], ["O", 0.5823, 0.8515, 0.4195], ["O", 0.1382, 0.3409, 0.9576], ["O", 0.9329, 0.6394, 0.4176], ["Ti", 0.0915, 0.2466, 0.9097], ["O", 0.328, 0.4412, 0.5158], ["O", 0.7709, 0.2693, 0.4178], ["O", 0.2516, 0.4365, 0.4378], ["Ti", 0.2269, 0.106, 0.6163], ["O", 0.3764, 0.7683, 0.4438], ["O", 0.1045, 0.1487, 0.723], ["Ti", 0.639, 0.0901, 0.5023], ["O", 0.8187, 0.3933, 0.6765], ["O", 0.3353, 0.1812, 0.5766], ["Al", 0.3732, 0.1414, 0.4851], ["O", 0.4582, 0.4446, 0.9541], ["O", 0.3665, 0.465, 0.6179], ["Ti", 0.7229, 0.2183, 0.6614], ["O", 0.2029, 0.1999, 0.4954], ["O", 0.1948, 0.7165, 0.7495], ["O", 0.85, 0.4483, 0.9783], ["O", 0.3547, 0.9338, 0.9776], ["O", 0.2621, 0.4915, 0.8057], ["O", 0.1261, 0.0777, 0.8835], ["Ti", 0.1356, 0.5607, 0.7737], ["O", 0.2472, 0.6105, 0.6768], ["O", 0.4465, 0.6751, 0.9785], ["O", 0.9281, 0.6896, 0.6512]]}, "definitions": "The barrier for holes is the channel's valence edge less the insulator's, and that for electrons is the insulator's conduction edge less the channel's. By our own rule, the glass's valence edge passes over one filled level for every 20 anions, which in oxides usually puts it 0.2 to 0.7 eV under the highest, and with nitrogen can put it further. Its conduction edge passes over up to as many empty levels that are spread over fewer than ten atoms.", "run_times": ["r²SCAN and HSE06 on the channel's crystal in our DFT code (8 atoms): 9 s on 16 vCPUs (AMD EPYC).", "melt, quench and vibrations of the glass with PET-MAD, 6 runs (116 atoms): 2,775 to 2,867 s each on 4 vCPUs (AMD EPYC).", "r²SCAN relaxation of the glass in our DFT code, 6 runs (116 atoms): 217 to 786 s each on 16 vCPUs (AMD EPYC, Intel Xeon).", "levels of the glass in our DFT code, once with HSE06 and twice with dielectric-dependent PBE0, 6 runs (116 atoms): 371 to 501 s each on 16 vCPUs (AMD EPYC, Intel Xeon).", "melt and quench of the insulator on the channel with PET-MAD, 10 runs (237 atoms): 844 to 1,895 s each on 16 vCPUs (AMD EPYC, Intel Xeon).", "r²SCAN relaxation of the stack in our DFT code, 10 runs (237 atoms): 111 to 315 s each on 16 vCPUs (AMD EPYC, Intel Xeon)."]}